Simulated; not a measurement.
{"formula": "AgNiSbS3", "space_group": "P2_12_12_1", "property": "point defect", "of": {"defect": "Sb vacancy"}, "method": {"name": "HSE06 supercell at one k-point, with the atoms held where r²SCAN left them after a search in PBEsol, and corrected for its size", "program": "VASP 6.6.1, with our DFT code for the band gap and the permittivities, and pydefect 0.10.1 for the correction"}, "notes": ["Charges from +1 to −3 were calculated, in a supercell of 96 atoms whose images lie 12.8 Å apart. There, at one mean-value k-point, away from Γ, VASP relaxed 31 defect structures with PBEsol, and then, with r²SCAN, the best at each charge that the defect held. A relaxation stops, often at its first step in the second functional, once it is predicted to gain under 4 meV more in the first or 8 meV in the second, and that gain is counted. One that runs out of steps may have up to 50 meV left. The size correction (after Kumagai and Oba) uses a static permittivity of 15 to 21 by axis.", "Only the nearest neighbours are listed, so longer bonds may be left out.", "The remaining notes are on the crystal's structure and ground state.", "r²SCAN puts Cu's and Ag's filled d levels too high, so such a compound's gap is typically 0.6 to 1.1 eV too narrow, and can close."], "caution": "Some of these results are doubtful; see the notes after them.", "structure": {"cell": {"a": 5.075, "b": 7.727, "c": 13.024}, "sites": [["Ag", "4a", 0.0277, 0.1283, 0.4399], ["Ni", "4a", 0.018, 0.6125, 0.7445], ["Sb", "4a", -0.0054, 0.1524, 0.1333], ["S", "4a", 0.1638, 0.1246, 0.911], ["S", "4a", 0.1952, 0.3563, 0.7097], ["S", "4a", 0.2126, 0.6047, 0.8942]], "relaxed_in": "r²SCAN", "starting_structure": "a calculated one from the Open Quantum Materials Database"}, "values": {"host_band_gap_eV": 1.72, "stable_charges": [1, -1], "transition_levels": [{"charges": "+1/-1", "above_valence_band_eV": 0.43, "below_conduction_band_eV": 1.29}]}, "ground_state": {"method": "r²SCAN", "program": "our DFT code", "energy_above_hull_meV_per_atom": 33, "magnetic_order": "none"}, "notes_on_the_results": {"notes": ["VASP then ran HSE06 on five of the defect's structures and on the perfect cell, with the atoms held. Those are the states that were stable in r²SCAN or might become so, and the hybrid hasn't tested any other charge. The valence-band top is the perfect cell's highest level, moved by r²SCAN's step from its k-point to the true top, and the gap of 1.7 eV is HSE06's by our DFT code. These values leave out spin–orbit coupling, which narrows the ground state's gap by 0.02 eV.", "As the Fermi level rises through the gap, the defect's charge goes from +1 to −1. (+1/−1) lies 0.43 eV above the valence-band top and 1.29 eV below the conduction-band bottom. It takes more than one electron at once (negative U), and there the charge 0 lies 0.21 eV higher.", "Counting from the valence-band top, the study from r²SCAN's energies, in the same gap, has (+1/−1) at 0.43 eV; (−1/−2) at 1.47 eV; (−2/−3) at 1.47 eV.", "At a charge of −1, its 3 nearest S (at first 2.47 to 2.55 Å away) move by up to 0.3 Å inwards, and two S have formed a bond of 2.10 Å. At a charge of +1, one S atom nearby moves 1.8 Å towards the site, and then has 2 S at 2.05 to 2.24 Å and 1 Ni at 2.29 Å.", "At a charge of +1, HSE06 leaves a force of 0.8 eV/Å, net of any in the perfect cell, on an atom, so that state might gain up to some tenths of an eV by relaxing.", "At a charge of −1 or above, the vacancy's holes can bond the anions around it in many ways. So further starting structures brought those anions together, or moved one towards the empty site. The most promising new structures, if any, were also relaxed in r²SCAN, and count where it finds them clearly lower. A still lower one isn't ruled out. Not every starting structure settled in the search for a distortion that traps a hole at a charge of −3, so a lower state at a charge of −2 may have been missed."], "on_the_method": {"known_error": "This sort of defect wasn't checked systematically, but donors' levels deeper than 0.1 eV were 0.3 eV from measured ones on average, and anion vacancies' 0.5 eV."}}, "run_times": {"this_property": ["Our DFT code, r²SCAN single point (24 atoms, 24 k-points): 36 s on 4 vCPUs (Intel Xeon).", "Our DFT code, HSE06 single point with band energies (24 atoms, 30 k-points, bands at 7 k-points): 3.8 min on 32 vCPUs (AMD EPYC).", "Our DFT code, r²SCAN single point with band energies (24 atoms, 48 k-points, bands at 4 k-points): 69 s on 4 vCPUs (Intel Xeon).", "Our DFT code, r²SCAN DFPT Γ-point phonons, permittivity and Born charges with their ground state (24 atoms, 80 k-points, further k-points of its own for the field's response): 9.6 min on 16 vCPUs (Intel Xeon).", "pydefect, finite-size charge corrections, 38 runs: 2 to 3 s each on 4 vCPUs, summing to 81 s.", "Its runs, timed or not, include those on the perfect crystal, and the semilocal search for the defect's structures."]}}